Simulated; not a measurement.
{"formula": "MnAu6Ge", "space_group": "I4/mmm", "property": "orbital make-up of the electronic states", "method": {"name": "r²SCAN, with Löwdin's projections of the states", "program": "our DFT code", "known_error": "In our tests on 61 crystals, our DFT code and VASP agreed within 0.05 eV on a centre and 1 point on a share nine times in ten, but another choice of orbitals often changes a share by 10 to 60% of itself, and typically moves a centre by 0.1 eV, or by 0.3 for an early metal's d and 0.7 for a metal's p."}, "notes": ["Our DFT code projects the states on free atoms' orbitals, made orthogonal by Löwdin's method, and our own script averages over energy, so counts and shares are approximate.", "A shell's centre is the mean energy of the middle 80% of its filled states, over all its element's atoms, and its marks are the means around their 10% and 90% points. Its count includes its share of the bonds, so a formally empty shell has one too.", "Energies are from the Fermi level, and states are counted down to −12 eV, or −17 for Ge 4s and Ge 4p. A shell may have gaps between its marks, so its centre is a mean and needn't be a level. Weight in a distant band can pull a mark far out, and the centre too.", "Densities of states are of both spins, and are converged to about 5%, except beside narrow peaks and in dips. Those at the Fermi level are averaged over about 0.1 eV, so beside a steep edge they take in its tail.", "These states are calculated without spin–orbit coupling, which would split Au 5d.", "The remaining notes are on the crystal's structure and ground state.", "r²SCAN can give a metal moments that are too large, or that the real one lacks, and can choose the wrong order."], "caution": "Some of these results are doubtful; see the notes after them.", "values": {"filled_shells": {"Mn 3d": {"electrons_per_atom": 5.4, "centre_eV": -3.45, "lower_mark_eV": -5.5, "upper_mark_eV": -1.9}, "Au 5d": {"electrons_per_atom": 9.7, "centre_eV": -4.47, "lower_mark_eV": -6.3, "upper_mark_eV": -2.6}, "Ge 4s": {"electrons_per_atom": 1.8, "centre_eV": -7.88, "lower_mark_eV": -10.5, "upper_mark_eV": -1.0}, "Ge 4p": {"electrons_per_atom": 2.9, "centre_eV": -4.12, "lower_mark_eV": -7.2, "upper_mark_eV": -0.6}}, "states_at_the_fermi_level_per_eV_per_atom": 0.3, "mean_states_per_eV_per_atom_in_ranges_from_the_fermi_level": {"−1.5 to 0 eV": 0.36, "−0.3 to 0 eV": 0.34, "0 to 0.3 eV": 0.26, "0 to 1.5 eV": 0.3}, "shares_at_the_fermi_level_percent": {"Au 5d": 19, "Ge 4p": 16, "Mn 3d": 12, "Ge 4s": 4, "the rest": 48}, "states_at_the_fermi_level_per_eV_per_atom_of_its_element": {"Mn 3d": 0.29, "Au 5d": 0.077, "Ge 4s": 0.087, "Ge 4p": 0.39}}, "structure": {"cell": {"a": 4.92, "c": 11.586}, "sites": [["Mn", "2a", 0, 0, 0], ["Au", "4e", 0, 0, 0.2446], ["Au", "8g", 0, 0.5, 0.1218], ["Ge", "2b", 0, 0, 0.5]], "relaxed_in": "r²SCAN", "starting_structure": "a calculated one from the Alexandria database"}, "ground_state": {"method": "r²SCAN", "program": "our DFT code", "energy_above_hull_meV_per_atom": 87, "magnetic_order": "ferromagnetic"}, "notes_on_the_results": {"notes": ["Within 1.5 eV of the Fermi level the density of states, per eV and atom and averaged over about 0.1 eV, is highest (0.59) at the upper end of that range. Within 1.5 eV of the Fermi level it is lowest (0.24) at +0.90 eV.", "The rest of the states lies in shells that aren't named, such as most elements' outer s, or in no orbital, as between the atoms. At the Fermi level it is so large that the named shells are a poor description. Most metals' empty p shells aren't projected on, so their neighbours' counts and shares take in part of that weight."]}, "run_times": {"this_property": ["Our DFT code, r²SCAN single point with density of states, 2 runs (8 atoms, 15×15×15 k-mesh for the density of states, spin-polarised): 44 s (8×8×8 k-mesh) and 73 s (12×12×12 k-mesh) on 16 vCPUs (AMD EPYC)."]}}